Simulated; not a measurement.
{"material": "Fm-3m Al(111) on Fm-3m Ni(111)", "family": "joints between two conductors", "design": {"substrate": "Ni", "film": "Al", "fit": 1}, "method": "One abrupt interface between two stoichiometric slabs in vacuum, at 0 K, with the film strained to the substrate. Indices are on the axes of each space group's standard setting. Each crystal was relaxed beforehand in r²SCAN+rVV10 in VASP. The learned potential PET-MAD ranked its faces and endings, and with D3 chose the arrangement, and but for magnetic metals and some other magnets set the film's thinning and inner displacements and each slab's far face, which DFT holds as they are. r²SCAN+rVV10 in our DFT code (PAW, 480 eV, dipole correction) relaxed up to 6 Å on each side of the interface, and the same atoms of each slab alone, for up to three pairs of endings. The values are those of the pair with the highest work of separation less the cost of its two cuts, which is the potential's less what the bare slabs gain in DFT.", "check_against_measurements": {"summary": "The works were compared with published values for 30 pairs. The 6 pairs of solid elements, whose values rest on estimated surface energies, were 0.27 J/m² off (root mean square), but the 24 of a metal on a carbide, nitride or boride, mostly measured as liquid drops and then raised by 28% (the median by which the solid metals' calculated surface energies exceed their liquids' measured surface tensions), were 1.3 J/m² too high on average, and their differences hardly beat predicting none (1.15 against 1.26 J/m²). The work functions of 41 faces, nearly all of elements, were 0.31 eV off, and 0.11 eV too low on average. Works between other compounds, and the distance, are unchecked. About a fifth of the library was added after this comparison: most of its magnets, ordered alloys and semimetals, every crystal of over 24 atoms, and those with Pr, Nd or a noble gas.", "properties": {"work of separation": {"bar": "missed, with an error in a change of 1.18 J/m², against a bar of 0.45 and 1.44 for predicting no change", "least_change_taken_as_resolved": "1.45 J/m²"}, "contact potential": {"bar": "missed, with an error in a change of 0.41 eV, against a bar of 0.30 and 0.82 for predicting no change", "least_change_taken_as_resolved": "0.45 eV"}}}, "warnings": ["Nothing tests how far the two crystals would react in time, or whether this interface could be grown. Other faces, endings or oxygen contents can give very different values."], "substrate": {"formula": "Ni", "space_group": "Fm-3m", "lattice_lengths_A": [3.469, 3.469, 3.469], "face": "(111)", "cells_in_the_ending": 1, "outer_planes_before_relaxing": "Ni, Ni at 2.0 Å", "bare_work_function_eV": 4.98}, "film": {"formula": "Al", "space_group": "Fm-3m", "lattice_lengths_A": [3.978, 3.978, 3.978], "face": "(111)", "cells_in_the_ending": 1, "outer_planes_before_relaxing": "Al, Al at 2.3 Å", "note": "The lattice lengths are the unstrained crystal's, and the bare levels the strained film's.", "bare_work_function_eV": 4.12}, "fit": "3 cells of Al(111) on 4 of Ni(111), with [11-2] along [10-1], in 20.8 Å² and 42 atoms; the film is strained by +0.7% and +0.7% in the plane and −0.4% along its normal", "values": {"work_of_separation_J_per_m2": 4.01, "shortest_distance_across_A": 2.24, "contact_potential_eV": -0.85}, "standard_errors": {}, "definitions": {"work_of_separation_J_per_m2": "The energy to part the interface into two relaxed slabs, with the film still strained.", "shortest_distance_across_A": "The shortest distance between an atom of the substrate and one of the film.", "contact_potential_eV": "The film's work function less the substrate's, on the bare faces that join."}, "search": ["the learned potential PET-MAD, with D3's dispersion, relaxed 32 placings, and has a work of separation of 4.54 J/m² for this one", "in the search, ferromagnetic Ni kept its bulk's structure throughout"], "other_endings": [], "bonding": "shortest distance across 2.24 Å (Al–Ni, the film's atom first); contacts within 1.17 times their covalent radii and 0.7 Å of both atoms' shortest: Al–Ni 33.6 per nm² at 2.24–2.43 Å", "structure": {"cell_A": [[4.906, 0.0, 0.0], [-2.453, 4.249, 0.0], [0.0, 0.0, 38.4]], "symbols": "Ni Ni Ni Ni Ni Ni Ni Ni Ni Ni Ni Ni Ni Ni Ni Ni Ni Ni Ni Ni Ni Ni Ni Ni Al Al Al Al Al Al Al Al Al Al Al Al Al Al Al Al Al Al", "substrate_atoms": 24, "positions_from_the_learned_potential_A": [[1.23, 0.71, 7.46], [0.0, 1.42, 9.47], [0.0, 0.0, 11.47], [1.23, 0.71, 13.47], [-0.0, 1.42, 15.47], [0.0, 0.0, 17.48], [-0.0, 2.83, 7.46], [-1.23, 3.54, 9.47], [-1.23, 2.12, 11.47], [-0.0, 2.83, 13.47], [-1.23, 3.54, 15.47], [-1.23, 2.12, 17.48], [3.68, 0.71, 7.46], [2.45, 1.42, 9.47], [2.45, -0.0, 11.47], [3.68, 0.71, 13.47], [2.45, 1.42, 15.47], [2.45, -0.0, 17.48], [2.45, 2.83, 7.46], [1.23, 3.54, 9.47], [1.23, 2.12, 11.47], [2.45, 2.83, 13.47], [1.23, 3.54, 15.47], [1.23, 2.12, 17.48], [2.04, 0.71, 30.94], [0.4, 3.55, 28.63], [3.66, 0.72, 26.34], [2.03, 0.72, 24.06], [0.38, 3.57, 21.79], [3.67, 0.72, 19.43], [-0.42, 2.13, 30.94], [0.4, 0.72, 28.63], [1.21, 2.14, 26.34], [-0.42, 2.14, 24.06], [0.38, 0.69, 21.79], [1.21, 2.14, 19.67], [2.04, 3.54, 30.94], [2.85, 2.13, 28.63], [-1.24, 3.55, 26.34], [2.03, 3.55, 24.06], [2.87, 2.13, 21.79], [-1.24, 3.55, 19.43]], "relaxed_positions_A": [[1.23, 0.71, 7.46], [0.0, 1.42, 9.47], [0.0, 0.0, 11.47], [1.22, 0.71, 13.47], [-0.02, 1.4, 15.44], [-0.02, -0.0, 17.56], [0.0, 2.83, 7.46], [-1.23, 3.54, 9.47], [-1.23, 2.12, 11.47], [-0.01, 2.83, 13.47], [-1.23, 3.54, 15.5], [-1.23, 2.13, 17.55], [3.68, 0.71, 7.46], [2.45, 1.42, 9.47], [2.45, 0.0, 11.47], [3.68, 0.71, 13.45], [2.47, 1.41, 15.45], [2.45, 0.01, 17.56], [2.45, 2.83, 7.46], [1.23, 3.54, 9.47], [1.23, 2.12, 11.47], [2.45, 2.84, 13.47], [1.22, 3.56, 15.45], [1.22, 2.12, 17.3], [2.02, 0.69, 31.02], [0.38, 3.53, 28.71], [3.65, 0.7, 26.42], [2.01, 0.7, 24.14], [0.39, 3.56, 21.81], [3.67, 0.73, 19.52], [-0.43, 2.1, 31.02], [0.38, 0.69, 28.71], [1.19, 2.11, 26.42], [-0.44, 2.11, 24.14], [0.39, 0.72, 21.81], [1.21, 2.15, 19.54], [2.02, 3.52, 31.02], [2.84, 2.11, 28.71], [-1.26, 3.53, 26.42], [2.01, 3.53, 24.14], [2.85, 2.14, 21.81], [-1.24, 3.56, 19.52]], "largest_force_eV_per_A": 0.02}, "run_times": ["structure search with the learned potential PET-MAD and D3 (42 atoms): 82 s on 16 vCPUs (Intel Xeon).", "r²SCAN+rVV10 relaxation of a slab in our DFT code, 3 runs (18 to 42 atoms): 24 to 170 s each on 16 vCPUs (AMD EPYC, Intel Xeon).", "r²SCAN+rVV10 single point of a slab in our DFT code, 3 runs (18 to 42 atoms): 8 to 167 s each on 16 vCPUs (AMD EPYC)."]}